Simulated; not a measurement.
{"formula": "SrMg2Pd", "space_group": "Cmcm", "property": "optical response and colour of a metal", "method": {"name": "r²SCAN", "program": "dft", "known_error": "In our tests on 21 metals, its reflectance near 633 nm missed the measured one by 4 percentage points in the median, but by 19 to 28 in copper, TiN and AuAl₂, and in an earlier test by 38 in VN."}, "notes": ["The spectrum is that of independent particles, without local fields or spin–orbit coupling. The free electrons' damping isn't calculated, but taken as 0.1 eV. The transitions between bands are smeared by 0.1 eV, and their lifetimes, which would smooth peaks and dips, are left out.", "A reflectance is a flat surface's at normal incidence, and the colour is that of its mirror reflection in daylight. They and ε are means over polarisations. The film is free-standing and has that mean ε, and the sunlight is AM1.5G. The sphere is far smaller than the wavelength, and a value for a range is a mean over photon energy. The dip is the lowest clear local minimum from 390 to 750 nm, and its place is only rough.", "The lowest plasmon is taken as the first energy at which ε₁ rises through zero with an ε₂ under 2, or under 5 if that zero is sharp. The strongest peak of energy loss can lie far higher. Over 8 eV ε₁ often grazes zero, so the plasmon can be many eV wide, and another zero could have counted. Its energy hasn't been tested against measurement."], "values": {"unscreened_plasma_energy_of_free_electrons_eV": 4.53, "least_unscreened_plasma_energy_over_polarisations_eV": 3.52, "polarisation_of_plasmon_and_onset": "along c", "lowest_plasmon_eV": 8.95, "interband_onset_eV": null, "reflectance_percent": {"450 nm": 49, "550 nm": 66, "633 nm": 73, "650 nm": 74}, "permittivity_at_633_nm": {"ε1": -10, "ε2": 7.7}, "dip_in_reflectance": {"wavelength_nm": 440, "reflectance_percent": 48}, "interband_ε2": {"0.5 eV": 77, "0.75 eV": 43, "1 eV": 29, "1.25 eV": 25, "1.5 eV": 13, "2 eV": 7.2, "3 eV": 6.6, "5 eV": 2.2}, "plasmonic_quality_−ε1/ε2_at_633_nm": 1.4, "colour_CIELAB": {"L*": 85, "a*": -1, "b*": 13, "C*": 13}, "sunlight_absorbed_by_an_opaque_piece_percent": 28, "daylight_through_a_10_nm_film_percent": 45, "width_of_hyperbolic_range_eV": 0.0, "absorption_of_a_small_sphere_in_water_um2_per_um3": {"400 to 700 nm": 34, "700 to 1350 nm": 4.3}, "mean_interband_ε2_from_800_to_2500_nm": 34}, "structure": {"cell": {"a": 4.402, "b": 11.278, "c": 8.187}, "sites": [["Sr", "4c", 0, 0.0519, 0.25], ["Mg", "8f", 0, 0.3323, 0.0607], ["Pd", "4c", 0, 0.7711, 0.25]], "relaxed_in": "r²SCAN", "starting_structure": "a calculated one from the Materials Project"}, "ground_state": {"method": "r²SCAN", "program": "dft", "energy_above_hull_meV_per_atom": 0, "magnetic_order": "none"}, "notes_on_the_results": {"notes": ["The free electrons' plasma energy is 4.53 eV (4.5 along a, 3.5 along b and 5.4 along c). The plasmon is given for light polarised along c, where the crystal conducts best. With the transitions between bands, the lowest plasmon lies at 8.95 eV, where that polarisation's ε₁ rises through zero and ε₂, with the free electrons' part, is 0.98. By axis, the lowest plasmons are: 7.39 eV along a, none under 8 eV along b and none under 8 eV along c.", "Up to 8 eV, the mean ε₂ of the transitions between bands has a local peak of 6.7 at 3.0 eV. For light polarised along c, the ε₂ of the transitions between bands is already over 1 at 0.3 eV, the lowest energy that is looked at, so no onset is given. A clear window, in which it stays under 1 just above the plasmon, is looked for only where the plasmon lies under 5 eV.", "At 633 nm, by axis, ε is −13 + 7.3i along a, −6.8 + 11i along b and −11 + 4.7i along c. Depending on the polarisation, it reflects 78% along a, 60% along b and 81% along c, a contrast of 21 points.", "Between 0.5 and 5 eV, a small sphere of it in water absorbs with its most prominent peak at 4.44 eV, where its cross-section for each volume is 157 μm² per μm³ and ε is −2.6 + 2.5i for the polarisation that absorbs most. The sphere's plasmon needs ε₁ near −3.5 and a small ε₂.", "From 7.39 eV to 7.48 eV, ε₁ is negative for one polarisation and positive for another. But to count as hyperbolic it has to be larger in size than ε₂ in both, and no such range is 0.05 eV wide. Within that stretch it comes nearest at 7.44 eV, where ε is 0.01 + 1.5i along a, −0.39 + 1.7i along b and −0.07 + 1.3i along c."]}, "run_times": {"this_property": ["r²SCAN single point with independent-particle optics (8 atoms, 288 k-points, 77 empty bands): 20 min on 4 vCPUs (AMD EPYC)."]}}